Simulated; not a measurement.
{"formula": "LiF", "space_group": "Fm-3m", "property": "the cohesive energy, and the share of it that comes from correlation", "method": {"name": "AFQMC on cohesion, starting from the crystal as relaxed in r²SCAN", "program": "Our DFT code; VASP 6.6.1", "as_run": ["Our DFT code calculated the energy by auxiliary-field quantum Monte Carlo (AFQMC) for the structure that r²SCAN relaxed, in a supercell of 8 atoms at one k-point, with a basis made from PBEsol's orbitals. VASP carried it to the infinite crystal by the random-phase approximation (RPA) on Hartree–Fock orbitals."], "by_quantity": ["cohesive energy: AFQMC"], "in_general": "Auxiliary-field quantum Monte Carlo (AFQMC), without a constraint, in a supercell of up to 168 electrons, carried to the infinite crystal by Hartree–Fock and the random-phase approximation (RPA). It leaves out vibrations and spin–orbit coupling. Our DFT code does the random walk, with harder atomic datasets than a ground state's, at their own cutoff. VASP gives Hartree–Fock and the RPA. Our own scripts choose the supercells, extrapolate in the basis and the k-mesh, and add the parts.", "caveats": ["The error is judged from tests against measurements, the walk's noise and the supercell's shape."]}, "notes": ["Our DFT code calculated the energy by auxiliary-field quantum Monte Carlo (AFQMC) for the structure that r²SCAN relaxed, in a supercell of 8 atoms at one k-point, with a basis made from PBEsol's orbitals. VASP carried it to the infinite crystal by the random-phase approximation (RPA) on Hartree–Fock orbitals.", "The error is judged from tests against measurements, the walk's noise and the supercell's shape. Much of it cancels between two forms of one formula, whose corrections have differed by about 0.02 eV per atom in our runs. The walk had 104 orbitals, and was carried to a complete basis by walking with more for each electron in a cell of 2 atoms."], "caution": "Some of these results are doubtful; see the notes after them.", "structure": {"cell": {"a": 3.99}, "sites": [["Li", "4a", 0, 0, 0], ["F", "4b", 0.5, 0.5, 0.5]], "relaxed_in": "r²SCAN", "starting_structure": "a measured one from the Crystallography Open Database"}, "values": {"cohesive_energy_by_AFQMC_in_eV_per_atom": 4.45, "correction_by_AFQMC_to_the_cohesive_energy_in_eV_per_atom": 0.05, "share_of_the_cohesive_energy_that_comes_from_correlation_in_%": 25}, "notes_on_the_results": {"notes": ["Cohesive energy by AFQMC: 4.45 ± 0.06 eV per atom, from free atoms that are calculated in the same way, without zero-point motion.", "r²SCAN itself gives 4.40 eV per atom, so the correction by AFQMC is 0.05 ± 0.06.", "That correction is no more than its error, so it doesn't settle whether the two methods disagree.", "On the same structure, Hartree–Fock gives 3.33 eV per atom, and with the RPA's correlation on its orbitals it gives 4.22. The walk adds 0.23 to that, since the RPA overstates the free atoms' correlation more than the crystal's. So correlation gives 25 ± 1% of the cohesive energy."], "on_the_method": {"uncertainty_of_the_calculation": {"cohesive energy": "0.06 eV per atom"}}}, "run_times": {"this_calculation": ["Our DFT code, PBEsol ground state (2 atoms, 252 k-points): 3 s on 4 vCPUs (Intel Xeon).", "Our DFT code, free-projection AFQMC energy with its PBEsol orbitals, 4 runs (1 k-point): from 9 s (2 atoms, 8 correlated electrons, 26 orbitals, statistical error of 1.0 meV per atom) to 2.8 min (8 atoms, 32 correlated electrons, 104 orbitals, statistical error of 0.6 meV per atom) on 16 vCPUs (Intel Xeon), summing to 3.6 min."]}}